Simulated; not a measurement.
{"material": "amorphous Al₆₂Si₃₈ oxynitride with 12% N", "family": "silicate glasses and oxynitrides", "design": {"base": "Si", "second": "Al", "second_percent": 62, "third": null, "third_percent": 0, "fourth": null, "fourth_percent": 0, "nitrogen": 12}, "nominal_atomic_percent": {"Al": 23.9, "N": 7.37, "O": 54.08, "Si": 14.65}, "method": "One cell of this glass, which learned potentials quenched from the melt and DFT then relaxed. One cell's values scatter about the glass's. Springs kept the hot anions from pairing. So fast a quench leaves more disorder than a real glass has, and the composition may really crystallise or unmix. VASP then calculated the cells in r²SCAN+rVV10 at one k-point, without spin. A cell counts as relaxed if no force is over 0.15 eV/Å. A learned potential proposes how the ions follow a strain or a field, and directions in which it slides are pinned. That can leave one cell's modulus a fifth too high. The moduli are Voigt's averages, an upper bound. Neighbours are counted within 1.32 times the cation's usual distance to its three nearest anions, and their means are over the cations. The mean bond length averages each kind of bond's median. The formation energy is from the elements' crystals and molecules, whose runs had their own cutoff and k-meshes, with no correction. The electrons' responses are plain r²SCAN's. The spectrum is of independent electrons on a finer mesh, with the empty bands raised by HSE06's shift. Tauc's line is fitted where α is 30,000 to 200,000 per cm, and no gap is given where it ends well below the cells' lowest transitions. The index is at 633 nm, from ε∞ in a finite field, with that spectrum's dispersion.", "check_against_measurements": {"summary": "Against measurements on dense films and bulk glasses of oxides and oxynitrides, this method's mean error, and its root-mean-square error in a change, were: density 1% low and 5% (45 cases); Young's modulus 18% low and 21% (29 cases); index 1% high and 3% (34 cases); dielectric constant κ 3% low and 37% (76 cases); Tauc gap 13% low and 23% (31 cases, and 1 with no value). Over amorphous materials of all sorts, they were 1% high and 2% for 50 bond lengths, and 1% high and 13% for 53 coordination numbers. No formation energy or thermal conductivity was compared.", "properties": {"density": {"bar": "met", "least_change_taken_as_resolved": "12%"}, "Young's modulus": {"bar": "missed, with an error in a change of 21% (23% among films), against a bar of 11% and 64% for predicting no change", "least_change_taken_as_resolved": "26%"}, "refractive index": {"bar": "missed, with an error in a change of 4.1% among films, against a bar of 3.5% and 19% for predicting no change", "least_change_taken_as_resolved": "7%"}, "dielectric constant κ": {"bar": "missed, with an error in a change of 37% (45% among films), against a bar of 15% and 90% for predicting no change", "least_change_taken_as_resolved": "45%"}, "Tauc gap": {"bar": "missed, with an error in a change of 23%, against a bar of 9% and 39% for predicting no change", "least_change_taken_as_resolved": "26%"}, "mean bond length": {"bar": "missed, with an error in a change of 2.7% among films, against a bar of 2% and 22% for predicting no change", "least_change_taken_as_resolved": "4%"}, "mean coordination number": {"bar": "missed, with an error in a change of 13% (15% among films), against a bar of 10% and 69% for predicting no change", "least_change_taken_as_resolved": "17%"}}}, "atoms_in_the_cell": {"Al": 23, "N": 7, "O": 52, "Si": 14}, "density_g_per_cm3": 2.882, "youngs_modulus_gpa": 131.335, "mean_coordination": 4.297, "mean_bond_length_angstrom": 1.757, "formation_energy_ev_per_atom": -2.841, "static_dielectric_constant": 7.591, "refractive_index": 1.661, "tauc_gap_ev": 5.771, "bulk_modulus_gpa": 93.227, "shear_modulus_gpa": 51.902, "electronic_dielectric_constant": 2.716, "hse06_gap_between_levels_at_gamma_ev": 4.946, "failures": [], "structure_from_the_learned_potential": {"cubic_cell_side_angstrom": 10.399, "positions_angstrom": {"Al": [[9.493, 4.377, 4.403], [8.747, 7.596, 7.146], [4.694, 6.949, 3.961], [9.356, 3.256, 0.435], [7.538, 0.505, 7.399], [1.025, 1.904, 1.336], [1.962, 5.404, 4.429], [4.726, 4.322, 4.333], [2.029, 7.298, 2.149], [3.476, 5.85, 6.836], [6.236, 9.841, 3.851], [2.623, 0.008, 9.939], [9.969, 6.222, 2.022], [1.275, 4.869, 10.25], [9.974, 2.454, 6.331], [7.998, 8.692, 1.294], [0.984, 7.374, 7.903], [4.529, 1.55, 5.531], [0.384, 4.95, 7.154], [8.313, 6.285, 10.19], [1.709, 2.489, 8.962], [6.222, 8.268, 6.33], [7.174, 2.061, 4.704]], "N": [[5.625, 5.437, 3.073], [6.019, 0.709, 8.561], [2.772, 1.348, 4.948], [0.686, 3.111, 10.387], [8.441, 5.97, 3.246], [5.325, 3.294, 9.582], [7.943, 3.537, 3.956]], "O": [[4.982, 7.619, 2.04], [1.178, 0.684, 8.897], [8.007, 2.952, 9.83], [6.847, 3.83, 1.541], [1.294, 6.041, 1.184], [1.939, 5.195, 6.195], [2.916, 6.672, 3.578], [9.01, 0.665, 8.346], [4.467, 9.96, 0.192], [1.807, 0.471, 0.953], [0.741, 3.128, 7.586], [7.458, 7.059, 5.655], [2.73, 4.08, 9.459], [4.567, 2.446, 7.026], [2.988, 3.943, 4.269], [9.117, 7.435, 0.89], [6.794, 9.114, 0.125], [10.368, 8.814, 7.996], [6.76, 6.318, 0.599], [9.488, 4.244, 6.164], [5.443, 2.773, 4.569], [4.994, 8.288, 7.534], [7.399, 8.484, 3.112], [0.482, 7.877, 2.778], [2.815, 8.646, 1.531], [0.459, 2.788, 4.732], [6.362, 1.339, 0.742], [4.942, 10.088, 2.731], [5.974, 0.483, 5.344], [4.413, 5.528, 8.221], [3.364, 1.515, 9.125], [8.26, 6.725, 8.555], [9.317, 5.016, 0.701], [0.88, 5.81, 8.775], [7.595, 0.777, 3.448], [7.642, 9.142, 6.956], [4.283, 5.478, 0.54], [0.496, 0.595, 6.468], [1.5, 9.206, 4.844], [1.933, 2.621, 2.557], [2.604, 7.421, 7.071], [10.165, 0.113, 3.514], [5.398, 8.375, 4.747], [0.443, 5.253, 3.595], [10.247, 6.69, 6.714], [8.871, 10.15, 1.329], [8.227, 1.718, 6.159], [3.098, 9.996, 6.742], [4.526, 5.777, 5.405], [9.6, 2.113, 1.894], [2.682, 8.852, 9.051], [9.377, 8.281, 4.718]], "Si": [[4.264, 4.621, 9.526], [4.848, 1.976, 8.526], [4.31, 9.142, 1.635], [8.983, 0.73, 2.546], [8.124, 7.371, 4.162], [6.04, 0.067, 10.153], [1.979, 2.581, 4.117], [3.469, 8.698, 7.661], [0.191, 9.001, 3.916], [6.619, 2.874, 0.228], [7.26, 4.655, 2.94], [5.447, 6.134, 1.44], [0.015, 0.035, 8.029], [1.945, 0.114, 5.709]]}}, "structure_relaxed_by_dft": {"cubic_cell_side_angstrom": 10.385, "positions_angstrom": {"Al": [[9.475, 4.37, 4.399], [8.74, 7.585, 7.125], [4.689, 6.951, 3.951], [9.343, 3.248, 0.435], [7.529, 0.501, 7.387], [1.025, 1.904, 1.33], [1.956, 5.404, 4.431], [4.719, 4.323, 4.329], [2.026, 7.286, 2.141], [3.474, 5.845, 6.829], [6.232, 9.83, 3.848], [2.62, 0.017, 9.93], [9.957, 6.213, 2.024], [1.265, 4.856, 10.233], [9.957, 2.444, 6.314], [7.989, 8.674, 1.29], [0.971, 7.351, 7.885], [4.523, 1.555, 5.514], [0.377, 4.933, 7.14], [8.313, 6.275, 10.174], [1.713, 2.484, 8.939], [6.215, 8.242, 6.329], [7.16, 2.051, 4.697]], "N": [[5.615, 5.435, 3.069], [6.011, 0.709, 8.542], [2.767, 1.343, 4.931], [0.684, 3.097, 10.362], [8.426, 5.961, 3.24], [5.314, 3.292, 9.565], [7.936, 3.522, 3.944]], "O": [[4.977, 7.617, 2.041], [1.178, 0.679, 8.891], [8.0, 2.949, 9.808], [6.821, 3.828, 1.535], [1.292, 6.031, 1.178], [1.94, 5.187, 6.195], [2.913, 6.664, 3.572], [8.99, 0.647, 8.35], [4.457, 9.963, 0.194], [1.802, 0.466, 0.963], [0.745, 3.115, 7.564], [7.444, 7.039, 5.654], [2.724, 4.074, 9.438], [4.551, 2.454, 7.005], [2.983, 3.944, 4.268], [9.117, 7.426, 0.888], [6.776, 9.097, 0.133], [10.356, 8.794, 7.977], [6.763, 6.313, 0.603], [9.463, 4.232, 6.16], [5.438, 2.776, 4.553], [4.99, 8.276, 7.532], [7.39, 8.474, 3.106], [0.481, 7.858, 2.784], [2.808, 8.642, 1.542], [0.452, 2.781, 4.718], [6.356, 1.337, 0.74], [4.934, 10.088, 2.734], [5.968, 0.49, 5.335], [4.416, 5.532, 8.211], [3.358, 1.513, 9.103], [8.257, 6.719, 8.54], [9.307, 5.005, 0.704], [0.861, 5.793, 8.76], [7.586, 0.767, 3.443], [7.633, 9.125, 6.943], [4.276, 5.484, 0.537], [0.493, 0.595, 6.46], [1.5, 9.18, 4.854], [1.933, 2.639, 2.541], [2.599, 7.409, 7.076], [10.162, 0.114, 3.511], [5.398, 8.366, 4.745], [0.439, 5.25, 3.597], [10.232, 6.675, 6.684], [8.864, 10.13, 1.326], [8.222, 1.705, 6.147], [3.093, 9.982, 6.748], [4.52, 5.777, 5.397], [9.591, 2.111, 1.89], [2.686, 8.841, 9.063], [9.354, 8.276, 4.724]], "Si": [[4.258, 4.62, 9.513], [4.843, 1.978, 8.504], [4.302, 9.143, 1.635], [8.975, 0.728, 2.543], [8.109, 7.353, 4.158], [6.033, 0.07, 10.131], [1.976, 2.581, 4.104], [3.465, 8.686, 7.67], [0.191, 8.985, 3.921], [6.608, 2.873, 0.219], [7.25, 4.643, 2.934], [5.447, 6.129, 1.44], [0.012, 0.03, 8.022], [1.946, 0.114, 5.708]]}}, "run_times": ["melt and quench on the learned potential PET-MAD-S 1.6 (with VASP's single points, to correct its pressure), 6 runs (96 to 101 atoms): 6,275 to 7,413 s each on 4 vCPUs (AMD EPYC).", "r²SCAN+rVV10 relaxation in VASP, 6 runs (96 to 101 atoms): 145 to 464 s each on 16 vCPUs (AMD EPYC, Intel Xeon).", "r²SCAN response to a field in VASP, 4 runs (96 to 101 atoms): 623 to 1,029 s each on 16 vCPUs (AMD EPYC).", "r²SCAN+rVV10 force constants in VASP, 4 runs (96 to 101 atoms): 347 to 610 s each on 16 vCPUs (AMD EPYC, Intel Xeon).", "r²SCAN+rVV10 elastic constants in VASP, 6 runs (96 to 101 atoms): 498 to 995 s each on 16 vCPUs (AMD EPYC, Intel Xeon).", "HSE06 levels in VASP, 4 runs (96 to 101 atoms): 78 to 165 s each on 16 vCPUs (AMD EPYC, Intel Xeon).", "r²SCAN optical spectrum in VASP, 4 runs (96 to 101 atoms): 408 to 548 s each on 16 vCPUs (AMD EPYC)."]}